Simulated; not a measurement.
{"formula": "CsLiWO4", "space_group": "Cc", "property": "orbital make-up of the electronic states", "method": {"name": "r²SCAN, with Löwdin's projections of the states", "program": "our DFT code", "known_error": "In our tests on 61 crystals, our DFT code and VASP agreed within 0.05 eV on a centre and 1 point on a share nine times in ten, but another choice of orbitals often changes a share by 10 to 60% of itself, and typically moves a centre by 0.1 eV, or by 0.3 for an early metal's d and 0.7 for a metal's p."}, "notes": ["Our DFT code projects the states on free atoms' orbitals, made orthogonal by Löwdin's method, and our own script averages over energy, so counts and shares are approximate.", "A shell's centre is the mean energy of the middle 80% of its filled states, over all its element's atoms, and its marks are the means around their 10% and 90% points. Its count includes its share of the bonds, so a formally empty shell has one too.", "What a shell has below the lowest energy that is counted, as in the 2s bands of N, O and F, is left out, so its count can be short.", "Energies are from the valence-band top, and states are counted down to −12 eV, or −17 for Cs 5p. A shell may have gaps between its marks, so its centre is a mean and needn't be a level. Weight in a distant band can pull a mark far out, and the centre too.", "The shares of the highest filled and the lowest empty state are means over any states that are degenerate with them. Those within 0.3 eV can differ, since a flatter band nearby can outweigh that state.", "The empty d shell of Cs isn't projected on, so the other atoms' shares take in part of that weight.", "These states are calculated without spin–orbit coupling, which would split Cs 5p and W 5d.", "The remaining notes are on the crystal's structure and ground state.", "In a wide-gap oxide of Ti, V, Nb, Ta, Mo or W, the gap in r²SCAN is typically 0 to 15% below the measured edge of absorption, by our tests."], "caution": "Some of these results are doubtful; see the notes after them.", "values": {"filled_shells": {"Cs 5p": {"electrons_per_atom": 6.0, "centre_eV": -5.83, "lower_mark_eV": -5.9, "upper_mark_eV": -5.2}, "W 5d": {"electrons_per_atom": 3.2, "centre_eV": -3.01, "lower_mark_eV": -3.4, "upper_mark_eV": -2.7}, "O 2p": {"electrons_per_atom": 4.9, "centre_eV": -1.5, "lower_mark_eV": -3.2, "upper_mark_eV": -0.2}}, "shares_within_0.3_eV_of_the_valence_band_top_percent": {"O 2p": 98, "the rest": 2}, "shares_within_0.3_eV_of_the_conduction_band_bottom_percent": {"W 5d": 4, "O 2p": 3, "the rest": 94}, "shares_of_the_highest_filled_state_percent": {"O 2p": 98, "the rest": 2}, "shares_of_the_lowest_empty_state_percent": {"the rest": 100}}, "structure": {"cell": {"a": 10.136, "b": 5.877, "c": 10.285, "beta": 110.13}, "sites": [["Cs", "4a", 0, 0.2359, 0], ["Li", "4a", 0.1209, 0.2444, 0.3725], ["W", "4a", 0.246, 0.2515, 0.7477], ["O", "4a", 0.1415, 0.0409, 0.7902], ["O", "4a", 0.1963, 0.4745, 0.2879], ["O", "4a", 0.2193, 0.2356, 0.5678], ["O", "4a", 0.4264, 0.2056, 0.8448]], "relaxed_in": "r²SCAN", "starting_structure": "a calculated one from the Open Quantum Materials Database"}, "ground_state": {"method": "r²SCAN", "program": "our DFT code", "energy_above_hull_meV_per_atom": 0, "magnetic_order": "none"}, "notes_on_the_results": {"notes": ["The highest energy at which Cs 5p holds most of the states is −5.71 eV, and the next band begins 2.15 eV above that.", "The rest of the states lies in shells that aren't named, such as most elements' outer s, or in no orbital, as between the atoms. At the conduction-band bottom it is so large that the named shells are a poor description. Most metals' empty p shells aren't projected on, so their neighbours' counts and shares take in part of that weight."]}, "run_times": {"this_property": ["Our DFT code, r²SCAN single point with density of states (14 atoms, 5×5×5 k-mesh, 12×12×12 k-mesh for the density of states): 3.0 min on 16 vCPUs (Intel Xeon)."]}}